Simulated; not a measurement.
{"formula": "Sr2GeS4", "space_group": "P2_1/m", "property": "point defect", "of": {"defect": "S vacancy", "site": ["S", "4f", 0.0048, 0.0048, 0.7395]}, "method": {"name": "r²SCAN+rVV10 supercell at one k-point, searched from several starting structures in PBEsol, corrected for its size, and set against HSE06's band edges", "program": "VASP 6.6.1, with our DFT code for the band edges and the permittivity, and pydefect 0.10.1 for the correction", "known_error": "Seven anion vacancies' levels were 0.6 eV from measured ones on average; formation energies were 0.5 eV off for Schottky and Frenkel pairs, nearly all in halides, and a like calculation of neutral oxygen vacancies was 0.8 eV off."}, "notes": ["The remaining notes are on the crystal's structure and ground state.", "The gap in r²SCAN+rVV10 is typically 20 to 30% too narrow, by our tests."], "caution": "Some of these results are doubtful; see the notes after them.", "structure": {"cell": {"a": 6.69, "b": 6.666, "c": 8.205, "beta": 108.2}, "sites": [["Sr", "2e", 0.2213, 0.25, 0.0534], ["Sr", "2e", 0.2671, 0.25, 0.5676], ["Ge", "2e", 0.7745, 0.25, 0.2002], ["S", "2e", 0.5814, 0.25, 0.375], ["S", "2e", 0.5991, 0.25, 0.9236], ["S", "4f", 0.0048, 0.0048, 0.7395]], "relaxed_in": "r²SCAN+rVV10", "starting_structure": "a calculated one from the Materials Project"}, "values": {"stable_charges": null, "transition_levels": null, "formation_energy_with_fermi_level_at_valence_band_top_eV": null, "formation_energy_with_fermi_level_in_mid_gap_eV": null}, "ground_state": {"method": "r²SCAN+rVV10", "program": "our DFT code", "energy_above_hull_meV_per_atom": 0, "magnetic_order": "none"}, "notes_on_the_results": {"notes": ["By its imaginary polar vibration the perfect crystal would distort at 0 K, and these numbers are for the undistorted form.", "Charges from +2 to 0 were calculated, in a supercell of 56 atoms whose images lie 11.1 Å apart. There, at one mean-value k-point, away from Γ, VASP relaxed seven defect structures with PBEsol, and then, with r²SCAN+rVV10, the best at each charge that the defect held. A relaxation stops, often at its first step in the second functional, once it is predicted to gain under 4 meV more in the first or 8 meV in the second, and that gain is counted. One that runs out of steps may have up to 50 meV left. The size correction (after Kumagai and Oba) uses a static permittivity taken as 9 to 129 by axis. In our DFT code's perturbation theory with r²SCAN a polar vibration is imaginary, at 44i cm⁻¹, so the crystal has no static permittivity of its own, and that vibration is taken as real and very soft. Of three sites it is on the one that is lowest at a charge of +2, by 0.56 and 0.81 eV in PBEsol. Its other charges were started only there, and on another site its levels may differ.", "The band edges are HSE06's, by our DFT code, 3.4 eV apart. Aligned by the mean electrostatic potential, HSE06's valence-band top lies 0.38 eV below r²SCAN+rVV10's, and its conduction-band bottom 0.24 eV above r²SCAN+rVV10's, whose gap is 2.79 eV with the supercell's settings. Unless it is said below, a deep level stays put while those edges move, so its depth changes by that edge's shift.", "The defect's levels aren't settled, since the perfect crystal itself gains by the distortion that the defect sets off.", "What follows is what came out all the same, and none of it is settled. Started from the distortion around one of the defect's states, the perfect supercell falls by 0.22 eV in PBEsol, and each state's energy may hold a gain of that kind. As the Fermi level rises through the gap, the defect's charge goes from +2 to 0. (+2/0) lies 1.15 eV above the valence-band top and 2.26 eV below the conduction-band bottom. It takes more than one electron at once (negative U), and there the charge +1 lies 0.31 eV higher.", "At a charge of +2, its nearest Ge (at first 2.20 Å away) moves about 0.9 Å outwards. At a charge of 0, its nearest Ge (at first 2.20 Å away) moves about 0.45 Å inwards.", "Formation energy, not settled: 0.99 eV with the Fermi level in mid-gap (−1.32 eV at the valence-band top and 0.99 eV at the conduction-band bottom), under the conditions of growth that favour the defect most, with a chemical potential, counted from the element at 0 K, of −0.81 eV for S, in equilibrium with elemental Ge and solid SrS from the Materials Project. Under the conditions that favour it least, it costs 0.81 eV more. Where the energy is below zero, the defect would form until it had moved the Fermi level.", "At a charge of +2 the defect can capture an electron from the conduction-band bottom, which frees 1.95 eV. Its luminescence isn't settled, since its levels aren't, so these numbers are only for information. The atoms then move, by 16.5 amu^½ Å in mass-weighted distance, and give 1.53 eV to phonons, so the emission peaks at 0.43 eV. Of that relaxation, 0.29 eV is the correction for the cell's size, mostly for the ions' polarisation beyond it. The motion and its forces are only those within the cell. By the forces that set off that motion, the phonons' mean energy is 18 meV, and so the Huang–Rhys factor is 87. That makes the band 0.39 eV wide at half its height in the cold, and 0.67 eV at 300 K. The two states' parabolas cross 0.03 eV up, which is the classical barrier to capture without light. Any error in HSE06's gap passes into these energies. This capture is at the level (+2/+1), 1.46 eV above the valence-band top and 1.95 eV below the conduction-band bottom. That isn't among the levels above, since the state at a charge of +1 misses being stable by 0.31 eV where it comes nearest. In that state, with one unpaired electron and 90% of the atoms' spin on one Ge and three S, its nearest Ge (at first 2.20 Å away) moves about 0.1 Å inwards.", "No run was made at a negative charge, since the search stops where PBEsol shows no level of the defect's own for more electrons, so such a state isn't ruled out."]}, "run_times": {"this_property": ["Our DFT code, r²SCAN single point (14 atoms, 24 k-points): 16 s on 4 vCPUs (Intel Xeon).", "Our DFT code, r²SCAN single point (14 atoms, 120 k-points): 7 s on 16 vCPUs (AMD EPYC).", "Our DFT code, r²SCAN single point with band energies (14 atoms, 24 k-points, bands at 76 k-points): 11 s on 16 vCPUs (AMD EPYC).", "Our DFT code, r²SCAN single point with band energies, 2 runs (14 atoms): 22 s (24 k-points, bands at 21 k-points) and 32 s (72 k-points, bands at 4 k-points) on 4 vCPUs (Intel Xeon).", "Our DFT code, HSE06 single point with band energies (14 atoms, 24 k-points, bands at 1 k-point): 96 s on 16 vCPUs (AMD EPYC).", "Our DFT code, r²SCAN DFPT Γ-point phonons, permittivity and Born charges with their ground state (14 atoms, 48 k-points, further k-points of its own for the field's response): 57 s on 16 vCPUs (AMD EPYC).", "pydefect, finite-size charge corrections, 10 runs: 3 to 4 s each on 4 vCPUs (AMD EPYC), summing to 34 s.", "Its runs, timed or not, include those on the perfect crystal, and any on an element, but not those behind its hull of competing phases."]}}